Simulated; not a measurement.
{"formula": "Ag2Au5Zn", "space_group": "I4/mmm", "property": "optical response and colour of a metal", "method": {"name": "r²SCAN", "program": "dft", "known_error": "In our tests on 21 metals, its reflectance near 633 nm missed the measured one by 4 percentage points in the median, but by 19 to 28 in copper, TiN and AuAl₂, and in an earlier test by 38 in VN."}, "notes": ["The spectrum is that of independent particles, without local fields or spin–orbit coupling. The free electrons' damping isn't calculated, but taken as 0.1 eV. The transitions between bands are smeared by 0.1 eV, and their lifetimes, which would smooth peaks and dips, are left out.", "A reflectance is a flat surface's at normal incidence, and the colour is that of its mirror reflection in daylight. They and ε are means over polarisations. The film is free-standing and has that mean ε, and the sunlight is AM1.5G. The sphere is far smaller than the wavelength, and a value for a range is a mean over photon energy. The dip is the lowest clear local minimum from 390 to 750 nm, and its place is only rough.", "r²SCAN puts the filled d bands of Ag and Au too high, so any transitions from them begin too low, in a true metal by some tenths of an eV.", "The lowest plasmon is taken as the first energy at which ε₁ rises through zero with an ε₂ under 2, or under 5 if that zero is sharp."], "structure": {"cell": {"a": 4.059, "c": 16.525}, "sites": [["Ag", "4e", 0, 0, 0.2482], ["Au", "2a", 0, 0, 0], ["Au", "8g", 0, 0.5, 0.122], ["Zn", "2b", 0, 0, 0.5]], "relaxed_in": "r²SCAN", "starting_structure": "a calculated one from the Alexandria database"}, "values": {"unscreened_plasma_energy_of_free_electrons_eV": 7.8, "least_unscreened_plasma_energy_over_polarisations_eV": 7.7, "polarisation_of_plasmon_and_onset": "none, as they are those of the mean ε", "lowest_plasmon_eV": null, "interband_onset_eV": null, "reflectance_percent": {"450 nm": 43, "550 nm": 82, "633 nm": 89, "650 nm": 89}, "permittivity_at_633_nm": {"ε1": -16, "ε2": 4.3}, "dip_in_reflectance": {"wavelength_nm": 440, "reflectance_percent": 42}, "interband_ε2": {"0.5 eV": 84, "0.75 eV": 47, "1 eV": 20, "1.25 eV": 13, "1.5 eV": 8.0, "2 eV": 3.3, "3 eV": 7.4, "5 eV": 4.3}, "plasmonic_quality_−ε1/ε2_at_633_nm": 3.8, "colour_CIELAB": {"L*": 91, "a*": -2, "b*": 31, "C*": 31}, "sunlight_absorbed_by_an_opaque_piece_percent": 19, "daylight_through_a_10_nm_film_percent": 54, "width_of_hyperbolic_range_eV": 0.0, "absorption_of_a_small_sphere_in_water_um2_per_um3": {"400 to 700 nm": 31, "700 to 1350 nm": 1.3}, "mean_interband_ε2_from_800_to_2500_nm": 30}, "ground_state": {"method": "r²SCAN", "program": "dft", "energy_above_hull_meV_per_atom": 11, "magnetic_order": "none"}, "notes_on_the_results": {"notes": ["The free electrons' plasma energy is 7.80 eV (7.8 across c and 7.7 along c). The mean ε₁ first rises through zero at 5.87 eV, but with an ε₂ of 3.6 that is too damped to count as a plasmon. With such a loss a zero counts only if its width is under a fifth of its energy, and this one's width is 5.07 eV. The mean ε has no plasmon up to 23 eV.", "Up to 8 eV, the mean ε₂ of the transitions between bands has a local peak of 8.0 at 3.2 eV. It is already over 1 at 0.3 eV, the lowest energy that is looked at, so no onset is given.", "At 633 nm, depending on the polarisation, it reflects 90% across c and 88% along c, a contrast of 2 points.", "Between 0.5 and 5 eV, a small sphere of it in water absorbs with its most prominent peak at 2.51 eV, where its cross-section for each volume is 59 μm² per μm³ and ε is −4.2 + 4.4i for the polarisation that absorbs most. By 5 eV that cross-section has risen further, to 91. The sphere's plasmon needs ε₁ near −3.5 and a small ε₂.", "From 5.76 eV to 5.93 eV, ε₁ is negative for one polarisation and positive for another. But to count as hyperbolic it has to be larger in size than ε₂ in both, and no such range is 0.05 eV wide. Within that stretch it comes nearest at 5.84 eV, where ε is −0.14 + 3.7i across c and 0.13 + 3.6i along c."]}, "run_times": {"this_property": ["r²SCAN single point with independent-particle optics (8 atoms, 512 k-points, 117 bands, k·p interpolation between the k-points): 70 s on 4 vCPUs (AMD EPYC)."]}}